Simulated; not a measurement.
{"formula": "Sr2YGeS5", "space_group": "Cmc2_1", "property": "relaxed structure and formation energy", "method": {"name": "r²SCAN", "program": "dft", "known_error": "On compounds other than oxides and halides in our tests, it missed measured formation enthalpies by 0.06 eV per atom and volumes by 1.6% on average. Its competing phases and elements may have used one too. Put on one zero, their energies agreed within 0.13 meV per atom in nine of ten, but about one magnetic run in fifty ended in another state."}, "notes": ["A learned potential took the relaxation's first steps, and DFT finished it. No distortion of lower symmetry was looked for, except any that an order of spins or orbitals brings, so the crystal may be unstable against one.", "The hull is built from a list of measured and predicted phases of these elements, in the same method. Most of those were relaxed by a learned potential and then loosely by DFT, which in a few left the potential's cell as it was.", "In our tests the cohesive energies of 22 transition metals missed by 0.4 eV per atom on average, and a compound carries its elements' errors in proportion.", "The states at the Fermi level are averaged over about 0.1 eV.", "A label such as Sr1 counts that element's sites, in the structure's order.", "Our list of phases has no other structure of this formula, so none was compared."], "values": {"formation_energy_eV_per_atom": -1.848, "energy_above_hull_meV_per_atom": 64, "cohesive_energy_eV_per_atom": 4.78, "band_gap_eV": 0.0, "states_at_fermi_level_per_eV_per_atom": 0.04, "unenhanced_sommerfeld_coefficient_mJ_per_K2_per_mol_of_atoms": 0.09, "density_g_per_cm3": 3.74, "volume_Å3_per_atom": 24.53, "magnetic_order": "none", "dimensions_of_bonding": 3, "is_polar": true, "nearest_neighbours_Å": {"Ge–S": 2.24, "Y–S": 2.62, "Sr–S": 3.02}, "neighbours": {"Sr1": "8 S at 3.02 to 3.39 Å", "Sr2": "8 S at 3.04 to 3.68 Å [1 more S at 4.01 Å]", "Y": "6 S at 2.62 to 2.87 Å [YS₆ octahedron, angles 80 to 100°]", "Ge": "4 S (1 at 2.24, 2 at 2.32 and 1 at 2.37 Å) [GeS₄, with angles of 95, 103, 110 and 130°]", "S1": "2 Ge at 2.32 Å (130° apart), 1 Y at 2.87 Å and 2 Sr at 3.39 and 3.68 Å", "S2": "2 Y at 2.74 Å (100° apart) and 3 Sr (1 at 3.13 and 2 at 3.14 Å)", "S3": "1 Ge at 2.37 Å, 2 Y at 2.85 Å and 3 Sr (2 at 3.30 and 1 at 3.43 Å)", "S4": "1 Y at 2.62 Å and 4 Sr (2 at 3.02 and 2 at 3.04 Å)", "S5": "1 Ge at 2.24 Å and 4 Sr (2 at 3.07 and 2 at 3.13 Å)"}, "shortest_distances_of_other_pairs_Å": {"Y–Ge": 3.55, "Sr–Ge": 3.89, "Sr–Y": 3.9}, "lowest_mixture_of_other_formulas": [{"formula": "Sr2GeS4", "space_group": "Ama2", "share_of_atoms": 0.583, "formation_energy_eV_per_atom": -1.637, "structure_is_by_analogy": true}, {"formula": "SrY2S4", "space_group": "Pnma", "share_of_atoms": 0.389, "formation_energy_eV_per_atom": -2.462, "structure_is_from": "the Materials Project"}, {"formula": "Ge", "share_of_atoms": 0.028}], "energy_above_that_mixture_meV_per_atom": 64}, "structure": {"cell": {"a": 4.203, "b": 17.405, "c": 12.071}, "sites": [["Sr", "4a", 0, 0.1168, 0], ["Sr", "4a", 0, 0.1241, 0.3548], ["Y", "4a", 0, 0.2054, 0.656], ["Ge", "4a", 0, 0.4471, 0.2445], ["S", "4a", 0, 0.0409, 0.6646], ["S", "4a", 0, 0.2962, 0.0107], ["S", "4a", 0, 0.3189, 0.3111], ["S", "4a", 0, 0.3552, 0.6756], ["S", "4a", 0, 0.4983, 0.9128]], "relaxed_in": "r²SCAN", "before_relaxation": {"source": "a calculated one from the Alexandria database", "space_group": "Cmc2_1", "cell": {"a": 4.2, "b": 17.561, "c": 12.14}, "sites": [["Sr", "4a", 0, 0.1167, 0], ["Sr", "4a", 0, 0.1246, 0.3568], ["Y", "4a", 0, 0.2073, 0.6561], ["Ge", "4a", 0, 0.4466, 0.2417], ["S", "4a", 0, 0.0433, 0.6563], ["S", "4a", 0, 0.2945, 0.0104], ["S", "4a", 0, 0.3187, 0.3104], ["S", "4a", 0, 0.3565, 0.6761], ["S", "4a", 0, 0.4984, 0.911]]}}, "notes_on_the_results": {"notes": ["Through its 8 S, Sr1 shares faces with 3 Sr, edges with 3 Sr, 3 Y and 2 Ge, and corners with 4 Sr, 3 Y and 2 Ge. Through its 8 S, Sr2 shares faces with 3 Sr, edges with 3 Sr, 3 Y and 2 Ge, and corners with 4 Sr, 3 Y and 1 Ge. Through its 6 S, Y shares edges with 6 Sr, 2 Y and 2 Ge, and corners with 6 Sr. Through its 4 S, Ge shares edges with 4 Sr and 2 Y, and corners with 3 Sr and 2 Ge (Ge–S–Ge 130°).", "The formation energy is relative to fcc Sr (ferromagnetic in r²SCAN, unlike the real metal; the moments lower that metal by about 8 meV per Sr atom), hcp Y (ferromagnetic in r²SCAN, unlike the real metal; the moments lower that metal by about 40 meV per Y atom), diamond Ge and orthorhombic S₈.", "No lower state came from starting with parallel spins."]}, "run_times": {"relaxation_and_ground_state": ["The learned potential PET-MAD, first guess at the structure, which DFT may not use (18 atoms): 18 s on 4 vCPUs (AMD EPYC).", "r²SCAN single point, 2 runs (18 atoms): 29 s (80 k-points, light settings) and 32 s (24 k-points, spin-polarised) on 4 vCPUs (AMD EPYC).", "r²SCAN single point, 3 runs (18 atoms): from 14 s (80 k-points, spin-polarised, light settings) to 22 s (192 k-points) on 16 vCPUs (AMD EPYC), summing to 57 s.", "r²SCAN relaxation (18 atoms, 120 k-points, 6 steps): 29 s on 16 vCPUs (AMD EPYC).", "r²SCAN single point with band energies (18 atoms, 120 k-points, bands at 118 k-points): 47 s on 16 vCPUs (AMD EPYC).", "Together these used 41 vCPU-minutes."]}}